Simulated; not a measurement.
{"material": "amorphous SiO₂/largely crystalline HfO₂ with an oxide layer of 75% Ca and 25% V", "family": "dipole layers between amorphous silica and largely crystalline hafnia", "design": {"dopant": "Ca", "codopant": "V", "share": 25}, "added_cations_1e14_per_cm2": {"Ca": 5.44, "V": 1.81}, "method": "Learned potentials made this structure. NEP89 quenched the two films, and PET-MAD relaxed them, and then, with every mass set to 25 u, melted the middle of the stack at 5000 K, held it at 3200 K for 4.5 ps, cooled it to 1400 K in 9 ps and then to 100 K, and relaxed it. r²SCAN at 500 eV (PAW, Γ point, dipole correction) then relaxed it for up to 12 steps, towards 0.12 eV/Å. Atoms tagged 0 stayed where the potentials put them, and those tagged 2 moved as one body. The undoped stacks' and crystalline oxides' values were calculated beforehand in the DFT code, with the same PAW files. A threshold shift is the vacuum step of a blank, which is the same stack with a layer of HfO₂, less this stack's.", "check_against_measurements": "This method missed its check: for six elements, differences between mean shifts were 0.32 V off, where 0.25 was allowed and predicting no change gives 0.44. That supports a large change's direction, and not its size. The other quantities are unchecked. No measured shift was compared for Ca. No measured shift was compared for V.", "limits": "There is no silicon channel, gate metal or fixed charge, and the layer was put at the interface by hand. The potentials have no explicit long-range electrostatics. PET-MAD's energies favour large dipoles more than r²SCAN's do, so it probably exaggerates differences between layers. The slab's free faces can set its gap. The melt's height is fixed by an assumed volume for each oxide, which the added thickness mostly repeats.", "note": "This is one small glass. Its step scatters from glass to glass by 0.6 to 1.2 V, depending on the layer, so only the mean of many is a prediction. A state's shares are as the DFT code divides it among the atoms, and another division would give other shares.", "zero_of_the_shifts": "The blank only adds HfO₂ to HfO₂, which should shift nothing, yet its vacuum step lies 0.26 ± 0.05 V from that of the stack with no layer, for an unknown cause. So the zero of these shifts is unsure by about that much, and those from the blank were mostly more negative than the measured ones.", "threshold_shift_of_all_cells_V": {"mean": -0.585, "standard_error": 0.078, "cells": 127, "mean_from_the_stack_with_no_layer": -0.326}, "r2SCAN": {"vacuum_step_hafnia_less_silica_eV": -0.447, "slab_gap_eV": 2.285, "highest_filled_state_shares": {"O": 0.94, "Si": 0.0, "Hf": 0.05, "Ca": 0.01, "V": 0.0}, "lowest_empty_state_shares": {"O": 0.28, "Si": 0.01, "Hf": 0.0, "Ca": 0.01, "V": 0.69}, "threshold_shift_V": -1.193, "largest_force_left_eV_per_angstrom": 0.092, "dopants": {"Ca": {"effective_coordination_number": 4.61, "oxygen_bond_angstrom": 2.319, "share_of_its_oxygens_on_Si": 0.38, "share_of_its_oxygens_on_Hf": 0.54}, "V": {"effective_coordination_number": 3.55, "oxygen_bond_angstrom": 1.714, "share_of_its_oxygens_on_Si": 0.44, "share_of_its_oxygens_on_Hf": 0.22}}, "Si_O_Si_bridges": 42, "oxygens_on_one_Si": 11, "O_O_bonds": 0}, "HSE06_on_that_structure": {"vacuum_step_hafnia_less_silica_eV": -0.556, "slab_gap_eV": 3.526}, "structure_from_the_learned_potentials": {"cell_angstrom": [10.5, 10.5, 29.0], "elements": "O O Si O Si O Si O O O O Si O Si O O Si O O O O O O Si O O O O Si O O O Si Si Si O O Si O O Si O Si O O Si Si O O Si O Si Si O Si Si O O O O O O O O O O O Si O O Si Si O O Hf Hf O O O Hf Hf O O O O Hf Hf O Hf O Hf Hf O O O O O O O Hf Hf O O O O O O O O O Hf Hf O O O Hf Hf O O Hf O Hf O O O O Hf O Hf Hf O Hf Hf O O O O O Hf O Hf O O O O O Ca Ca Ca O O O O O O O Ca O O V Ca Ca V", "tags": "0000110011101101010100000011000010000101101100111010111101000110010010101112212211121221222121112122111121111221121212222122211122211222121212211111111111111111111", "positions_angstrom": [[2.664, 7.051, 7.494], [5.564, 3.476, 7.966], [6.219, 0.589, 6.996], [2.446, 10.055, 8.906], [4.444, 3.842, 11.819], [6.387, 9.725, 9.834], [6.163, 3.412, 6.465], [1.375, 8.033, 5.461], [7.174, 9.224, 14.223], [6.907, 6.391, 10.148], [0.288, 7.879, 11.951], [8.824, 4.387, 7.283], [5.325, 5.205, 12.03], [6.101, 1.402, 12.578], [7.292, 1.156, 8.108], [0.926, 5.472, 10.966], [5.41, 6.345, 5.972], [4.052, 7.127, 9.816], [6.736, 7.254, 5.662], [0.093, 9.892, 10.231], [0.376, 8.959, 7.713], [8.032, 5.595, 7.963], [9.531, 3.603, 8.523], [0.558, 3.048, 8.545], [3.46, 4.846, 8.544], [6.916, 9.828, 6.261], [4.986, 2.644, 12.749], [0.236, 10.436, 12.84], [0.179, 8.973, 6.114], [4.008, 6.889, 5.278], [3.392, 2.081, 8.566], [5.607, 4.732, 5.648], [1.331, 3.946, 11.341], [7.649, 8.38, 6.453], [3.836, 6.4, 8.421], [9.908, 4.815, 6.142], [5.872, 1.86, 5.998], [10.18, 9.428, 11.746], [5.21, 6.528, 7.57], [1.413, 7.738, 9.706], [0.553, 10.484, 14.484], [7.77, 8.082, 8.063], [6.792, 5.85, 11.688], [9.432, 6.885, 9.852], [9.162, 8.438, 5.815], [3.307, 0.58, 7.943], [8.026, 6.792, 9.026], [1.4, 1.258, 14.928], [0.184, 3.255, 12.26], [0.934, 4.253, 6.037], [2.818, 4.006, 12.054], [4.21, 3.451, 8.829], [6.864, 0.674, 9.658], [6.781, 1.589, 10.966], [1.09, 9.201, 9.114], [7.894, 8.354, 13.104], [0.987, 2.714, 5.415], [4.705, 3.348, 10.333], [1.383, 4.032, 7.566], [1.86, 5.415, 5.404], [4.829, 0.07, 7.692], [1.267, 3.051, 9.99], [8.564, 9.206, 11.871], [2.594, 0.757, 6.488], [7.766, 3.491, 6.484], [7.136, 1.494, 13.752], [0.278, 0.039, 5.608], [2.464, 6.873, 5.874], [6.787, 7.302, 12.474], [0.528, 1.597, 7.797], [0.368, 6.922, 10.606], [1.073, 1.298, 6.267], [2.38, 3.637, 19.406], [4.761, 7.042, 20.0], [8.965, 5.081, 19.628], [2.44, 8.79, 23.302], [0.97, 8.793, 21.908], [1.472, 9.192, 14.804], [8.94, 8.801, 21.701], [2.442, 1.788, 23.301], [8.526, 8.647, 15.902], [10.097, 0.059, 20.109], [7.139, 3.553, 16.675], [1.294, 0.041, 23.722], [1.713, 4.243, 16.257], [2.441, 5.286, 23.299], [10.358, 3.539, 22.186], [4.864, 3.593, 20.086], [7.695, 5.291, 23.286], [3.739, 7.038, 23.672], [5.104, 7.04, 22.196], [3.521, 1.758, 19.436], [3.738, 0.039, 23.677], [7.777, 0.422, 19.071], [7.765, 3.322, 19.53], [10.277, 5.475, 13.511], [8.941, 1.79, 21.704], [7.978, 4.853, 12.126], [0.973, 5.288, 21.903], [5.102, 0.04, 22.198], [3.541, 5.291, 19.636], [7.145, 7.226, 16.471], [4.968, 0.046, 20.077], [10.224, 5.202, 18.072], [3.687, 8.794, 21.716], [4.772, 5.294, 17.964], [9.777, 7.138, 19.896], [7.288, 5.663, 18.69], [5.227, 1.81, 18.162], [6.216, 8.791, 21.902], [5.105, 3.539, 22.196], [1.091, 3.359, 17.816], [10.253, 3.51, 20.1], [6.218, 1.788, 21.909], [1.863, 8.619, 17.846], [10.36, 7.04, 22.184], [3.2, 8.701, 19.462], [8.991, 7.043, 23.654], [6.548, 0.038, 23.72], [7.693, 8.791, 23.288], [8.944, 5.292, 21.701], [5.929, 7.076, 18.073], [1.294, 3.54, 23.722], [8.99, 0.043, 23.664], [3.69, 1.787, 21.715], [2.521, 1.864, 17.581], [8.741, 9.095, 19.635], [5.318, 10.466, 12.751], [7.696, 1.789, 23.292], [10.356, 0.043, 22.189], [3.738, 3.536, 23.672], [5.993, 10.385, 18.337], [9.19, 1.815, 19.504], [6.218, 5.291, 21.902], [6.549, 3.544, 23.717], [1.297, 7.037, 23.717], [4.581, 8.836, 17.92], [8.989, 3.542, 23.657], [0.415, 7.299, 18.058], [3.69, 5.286, 21.715], [6.178, 3.699, 18.33], [0.972, 1.791, 21.907], [6.55, 7.042, 23.715], [8.956, 3.575, 14.551], [4.581, 8.915, 14.987], [9.605, 10.33, 15.263], [2.988, 2.674, 15.346], [8.591, 5.269, 16.223], [0.8, 7.216, 14.349], [2.517, 0.047, 19.608], [9.468, 8.82, 17.839], [4.581, 0.933, 15.372], [9.912, 2.197, 17.696], [6.917, 8.542, 19.049], [9.003, 7.691, 14.058], [10.107, 7.113, 16.22], [8.197, 1.712, 15.716], [6.792, 10.207, 16.39], [2.143, 6.737, 19.405], [9.402, 4.198, 13.094], [2.744, 10.148, 16.415], [5.049, 8.53, 11.09], [5.55, 10.178, 14.772]]}, "structure_after_r2SCAN": {"cell_angstrom": [10.5, 10.5, 29.0], "elements": "O O Si O Si O Si O O O O Si O Si O O Si O O O O O O Si O O O O Si O O O Si Si Si O O Si O O Si O Si O O Si Si O O Si O Si Si O Si Si O O O O O O O O O O O Si O O Si Si O O Hf Hf O O O Hf Hf O O O O Hf Hf O Hf O Hf Hf O O O O O O O Hf Hf O O O O O O O O O Hf Hf O O O Hf Hf O O Hf O Hf O O O O Hf O Hf Hf O Hf Hf O O O O O Hf O Hf O O O O O Ca Ca Ca O O O O O O O Ca O O V Ca Ca V", "tags": "0000110011101101010100000011000010000101101100111010111101000110010010101112212211121221222121112122111121111221121212222122211122211222121212211111111111111111111", "positions_angstrom": [[2.664, 7.051, 7.494], [5.564, 3.476, 7.966], [6.219, 0.589, 6.996], [2.446, 10.055, 8.906], [4.371, 3.952, 11.806], [6.35, 9.82, 9.884], [6.163, 3.412, 6.465], [1.375, 8.033, 5.461], [7.133, 9.468, 14.083], [6.872, 6.443, 10.123], [0.292, 7.945, 11.917], [8.824, 4.387, 7.283], [5.106, 5.407, 11.938], [6.252, 1.704, 12.523], [7.292, 1.156, 8.108], [1.003, 5.492, 10.881], [5.41, 6.345, 5.972], [4.046, 7.17, 9.788], [6.736, 7.254, 5.662], [0.056, 9.915, 10.167], [0.376, 8.959, 7.713], [8.032, 5.595, 7.963], [9.531, 3.603, 8.523], [0.558, 3.048, 8.545], [3.46, 4.846, 8.544], [6.916, 9.828, 6.261], [5.093, 2.884, 12.76], [0.147, 10.539, 12.715], [0.179, 8.973, 6.114], [4.008, 6.889, 5.278], [3.392, 2.081, 8.566], [5.607, 4.732, 5.648], [1.263, 3.962, 11.342], [7.649, 8.38, 6.453], [3.836, 6.4, 8.421], [9.908, 4.815, 6.142], [5.872, 1.86, 5.998], [10.136, 9.455, 11.679], [5.21, 6.528, 7.57], [1.401, 7.746, 9.694], [0.476, 10.537, 14.344], [7.77, 8.082, 8.063], [6.627, 5.953, 11.66], [9.422, 6.858, 9.862], [9.162, 8.438, 5.815], [3.307, 0.58, 7.943], [8.022, 6.794, 9.03], [1.442, 1.238, 14.766], [0.062, 3.375, 12.26], [0.934, 4.253, 6.037], [2.742, 3.973, 12.087], [4.21, 3.451, 8.829], [6.871, 0.745, 9.661], [6.822, 1.763, 10.876], [1.084, 9.207, 9.11], [7.796, 8.456, 13.044], [0.987, 2.714, 5.415], [4.642, 3.377, 10.349], [1.383, 4.032, 7.566], [1.86, 5.415, 5.404], [4.829, 0.07, 7.692], [1.23, 3.036, 10.005], [8.526, 9.199, 11.781], [2.594, 0.757, 6.488], [7.766, 3.491, 6.484], [7.45, 1.934, 13.504], [0.278, 0.039, 5.608], [2.464, 6.873, 5.874], [6.657, 7.417, 12.435], [0.528, 1.597, 7.797], [0.364, 6.934, 10.613], [1.073, 1.298, 6.267], [2.17, 4.106, 19.205], [4.583, 7.466, 19.86], [8.778, 5.486, 19.505], [2.215, 9.214, 23.163], [0.744, 9.218, 21.77], [1.286, 9.161, 14.639], [8.715, 9.226, 21.562], [2.217, 2.213, 23.162], [8.422, 8.946, 15.815], [9.879, 0.483, 19.971], [6.948, 3.868, 16.552], [1.069, 0.466, 23.584], [1.46, 4.57, 15.949], [2.216, 5.711, 23.16], [10.133, 3.964, 22.047], [4.65, 4.008, 19.935], [7.47, 5.716, 23.147], [3.514, 7.463, 23.533], [4.879, 7.465, 22.057], [3.301, 2.205, 19.264], [3.513, 0.464, 23.538], [7.58, 0.849, 18.89], [7.569, 3.736, 19.385], [10.004, 5.744, 12.994], [8.716, 2.215, 21.565], [7.679, 4.84, 12.148], [0.748, 5.713, 21.764], [4.877, 0.465, 22.06], [3.343, 5.726, 19.51], [6.942, 7.618, 16.362], [4.748, 0.404, 19.895], [10.092, 5.595, 17.986], [3.461, 9.219, 21.577], [4.584, 5.714, 17.826], [9.577, 7.551, 19.79], [7.122, 6.054, 18.504], [5.028, 2.217, 18.018], [5.991, 9.216, 21.764], [4.88, 3.964, 22.057], [0.887, 3.8, 17.608], [10.043, 3.915, 19.969], [5.993, 2.213, 21.77], [1.686, 9.05, 17.754], [10.134, 7.465, 22.046], [3.035, 9.194, 19.355], [8.766, 7.468, 23.515], [6.323, 0.463, 23.582], [7.468, 9.216, 23.149], [8.719, 5.717, 21.562], [5.727, 7.494, 17.956], [1.069, 3.965, 23.584], [8.764, 0.468, 23.525], [3.465, 2.212, 21.576], [2.327, 2.316, 17.429], [8.527, 9.523, 19.506], [5.43, 10.798, 12.748], [7.471, 2.214, 23.153], [10.131, 0.468, 22.05], [3.513, 3.96, 23.533], [5.799, 10.802, 18.173], [8.996, 2.231, 19.369], [5.993, 5.716, 21.763], [6.324, 3.968, 23.578], [1.072, 7.462, 23.578], [4.393, 9.246, 17.744], [8.764, 3.966, 23.518], [0.254, 7.716, 18.013], [3.465, 5.711, 21.577], [5.979, 4.109, 18.197], [0.747, 2.216, 21.768], [6.325, 7.467, 23.577], [9.028, 4.049, 14.632], [4.521, 9.115, 14.83], [9.539, 10.555, 15.137], [2.809, 2.857, 15.242], [8.281, 5.674, 16.182], [0.618, 7.1, 14.395], [2.299, 0.51, 19.507], [9.298, 9.214, 17.736], [4.518, 1.149, 15.231], [9.73, 2.614, 17.545], [6.714, 8.966, 18.915], [8.834, 7.768, 14.052], [9.924, 7.424, 16.198], [8.194, 2.066, 15.632], [6.709, 10.53, 16.236], [1.958, 7.173, 19.315], [9.222, 4.342, 13.017], [2.713, 10.171, 16.101], [4.925, 8.642, 11.048], [5.502, 10.392, 14.668]]}, "run_times": ["melt and quench of 2 cells with the learned potential PET-MAD, 64 runs (163 atoms): 2,409 to 5,309 s each on 4 vCPUs (AMD EPYC, Intel Xeon).", "r²SCAN relaxation, 127 runs (163 atoms): 123 to 1,104 s each on 16 vCPUs (AMD EPYC, Intel Xeon).", "HSE06 single point, 4 runs (163 atoms): 705 to 958 s each on 16 vCPUs (AMD EPYC, Intel Xeon)."]}